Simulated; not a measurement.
{"film": "amorphous In–Ga oxide (In:Ga = 2:1)", "defect": "one H in an oxygen vacancy", "method": "Plane-wave PAW DFT in VASP 6.6.1, with the potentials In_d, Ga_d_GW, Zn, O and H, at 450 eV, in a periodic amorphous cell of about 72 metal atoms, made self-consistent at the one k-point (¼, ¼, ¼). Each run begins with a rough one in PBEsol, which in a charged cell gives a BRMIX warning, as it starts from neutral atoms. Every run is a single point at a structure that r²SCAN relaxed in our DFT code, in a cell that a learned potential had quenched. A defect's structure is a minimum from a search about one site. It needn't be the lowest there, nor its charge the stable one. The cell has one defect for about 100 O, and a uniform background cancels any charge. Its O are matched to the perfect film's by the least movement, which also names any vacant site, and a distance from the defect is from the nearest of that site and its H. r²SCAN and LAK are meta-GGAs, and HSE06 is a screened hybrid. A quadrupole coupling, as NMR sees it, is C_Q = eQV_zz/h, where V_zz is the largest principal value in size of the electric field gradient at the nucleus, with the atoms at rest and no spin. η is that tensor's asymmetry, from 0 to 1, and near 1 the sign of C_Q means little. Q is 2.85783 for ²H, −25.58 for ¹⁷O, 772 for ¹¹⁵In, 107 for ⁷¹Ga and 122 for ⁶⁷Zn, in mb (Pyykkö, Mol. Phys. 116, 1328, 2018), the last good to 8%. The cores are frozen, so their polarisation is left out. The atoms described are any H, any hydroxyl's O, the nearest metal to any H on metal and, where electrons are trapped, the nearby metal or pair of metals whose spheres gain most s electrons in r²SCAN. Beside an H, those must also match the metals that hold the electrons in our DFT code. If that leaves no O or no metal, the most changed one is added, which is that within 4 Å whose 1s level the defect moves most, up or down. In, Ga and Zn count as bonded to O within 2.65, 2.35 and 2.5 Å, and to H within 2.45, 2.2 and 2.25, and H to O within 1.3.", "film's_making": "The film is modelled by 8 cubic, periodic and stoichiometric cells of 180 atoms, with no surface and no hydrogen of their own. A learned potential cooled each from a melt, at 10 K/ps from 1,900 to 700 K, at no pressure. r²SCAN relaxed the cells to zero pressure, though a cube keeps a shear stress of about 1 GPa, and aged them: it put a vacancy (neutral, and +2) or a proton at each O, or a hydride beside each metal atom, relaxed, undid that and relaxed again, and kept any form that was over 0.04 eV lower with no O–O or metal–metal bond. A wider search can still find lower ones. A sputtered or ALD film isn't made so, and its structure may differ.", "known_errors": "Against PySCF's r²SCAN with all electrons in 11 small molecules, the gradients at In, Ga and Zn were on average 10 to 12% too small with the usual potentials, and 2 to 4% with semicore ones, which free the next s and p shells. With either they were about 4% too small at O, and 3% too large at H. In four cells of amorphous InGaZnO₄, semicore potentials raised In's by 10%, Ga's by 9% and Zn's by 4%. No value here is corrected for that. In five defects' cells with the usual potentials, a cutoff of 600 eV or four k-points moved an element's in r²SCAN by under 1% on average. No larger cell was tried, and no second code has repeated a film.", "lab_check": "Against seven measured couplings of Zn, Ga and O in crystalline oxides and hydroxides, r²SCAN's median miss was 20%, which misses our bar of 15%, LAK's 20% and HSE06's 18%. r²SCAN's were 20 to 26% too small at three Ga, 43% at the one Zn, and up to 17% too large at three O. With semicore potentials, which we tried afterwards, its median miss was 18%. We found none at In or H, or in a film.", "series": "Quadrupole couplings: single H atoms in oxygen vacancies in amorphous In–Ga oxide (In:Ga = 2:1)", "cell": {"name": "cell 1, site 134", "atoms_with_no_defect": "In48 Ga24 O108", "side_Å": 13.25, "film's_density_g/cm³": 6.44}, "charge": "+1", "hydrogen_is": "H on metal", "metals_about_the_vacant_site_in_the_perfect_film": "In3Ga", "atoms_within_4_Å_of_the_defect_or_described_below,_by_their_numbers_in_this_cell,_xyz_in_Å": "the vacant site: 0.08 -0.49 0.67; H 179: 0.00 0.00 0.00; In 47: 1.53 -0.20 -1.17; In 44: -1.52 -1.08 -0.55; O 143: 0.94 0.51 2.28; Ga 65: -0.94 0.61 2.14; O 169: -1.28 -2.45 1.15; O 81: -2.42 -0.22 1.28; O 85: 0.33 -1.99 -1.64; In 0: 1.89 -1.39 2.29; O 117: -2.07 0.89 -1.39; O 130: 2.68 -1.07 0.37; O 92: 1.97 1.92 -0.66; O 132: -0.86 2.33 1.36; Ga 55: -1.64 2.33 -0.31; O 174: 0.43 0.45 -2.98; In 12: 2.15 1.95 1.40; O 144: 0.54 -1.69 3.87; O 170: -0.56 3.13 -1.68; O 120: 1.34 -3.52 2.27; Ga 51: -2.99 -2.01 1.98; Ga 64: -0.38 -4.02 1.56; O 109: -1.51 0.57 3.85; O 91: -2.33 -2.02 -2.19; In 41: -0.70 -1.45 -3.57; Ga 68: 1.08 -3.67 -1.47; In 43: -1.29 1.77 -3.33", "nuclei": [{"nucleus": "²H of atom 179", "is": "an H on metal", "neighbours_(and_how_many_O_each_metal_has)": "In at 1.94 Å (5 O), In at 1.94 Å (5 O); nearest O at 2.52 and 2.60 Å", "C_Q_MHz": {"r²SCAN": 0.036, "LAK": 0.038, "HSE06": 0.037}, "η": {"r²SCAN": 0.89, "LAK": 0.89, "HSE06": 0.88}}, {"nucleus": "¹⁷O of atom 143", "is": "the most changed O within 4 Å", "neighbours_(and_how_many_O_each_metal_has)": "Ga at 1.89 Å (4 O), In at 2.07 Å (4 O), In at 2.13 Å (5 O)", "from_the_defect_Å": 2.08, "in_the_perfect_film": "In at 2.04 Å (4 O), Ga at 2.04 Å (5 O), In at 2.16 Å (6 O)", "moved_from_there_Å": 0.54, "in_the_perfect_film_in_r²SCAN": {"C_Q_MHz": 3.86, "η": 0.86}, "C_Q_MHz": {"r²SCAN": 5.15, "LAK": 4.81, "HSE06": 5.36}, "η": {"r²SCAN": 0.8, "LAK": 0.84, "HSE06": 0.77}}, {"nucleus": "¹¹⁵In of atom 47", "is": "the nearest metal to an H on metal", "neighbours": "O at 2.11, 2.20, 2.22, 2.22 and 2.32 Å; H at 1.94 Å; nearest metal Ga at 3.06 Å", "from_the_defect_Å": 1.94, "in_the_perfect_film": "O at 2.10, 2.19, 2.19, 2.20, 2.20 and 2.47 Å; nearest metal Ga at 3.09 Å", "moved_from_there_Å": 0.17, "in_the_perfect_film_in_r²SCAN": {"C_Q_MHz": 205, "η": 0.73}, "C_Q_MHz": {"r²SCAN": -111, "LAK": -110, "HSE06": -120}, "η": {"r²SCAN": 0.92, "LAK": 0.9, "HSE06": 0.93}}], "other_atoms_within_4_Å": {"columns": "the atom (and its neighbours), its distance from the defect in Å, C_Q in MHz in the perfect film in r²SCAN, the same here in r²SCAN, LAK and HSE06, and η here in r²SCAN", "rows": ["In 44 (5 O and 1 H, was 6 O) 1.94 -242 -232 -229 -243 0.79", "Ga 65 (4 O, was 5 O) 2.10 -24.9 22.3 22.4 23.1 0.37", "O 169 (InGa2) 2.44 -3.85 5.08 4.78 5.30 0.34", "O 81 (In2Ga2) 2.59 -2.20 -3.19 -3.13 -3.22 0.10", "O 85 (In3Ga) 2.60 -3.46 -2.89 -2.77 -2.99 0.55", "In 0 (5 O, was 6 O) 2.60 -263 -208 -206 -221 0.74", "O 117 (In2Ga) 2.65 4.00 3.58 3.36 3.70 0.41", "O 130 (In3) 2.68 4.34 4.55 4.14 4.88 0.52", "O 92 (In3Ga, was In2Ga) 2.83 4.55 4.46 4.22 4.63 0.26", "O 132 (InGa2) 2.83 5.87 5.96 5.64 6.15 0.62", "Ga 55 (4 O) 2.87 19.2 16.4 16.6 17.1 0.52", "O 174 (In3Ga) 3.05 2.81 2.07 1.97 2.13 0.32", "In 12 (4 O) 3.22 105 111 110 117 0.52", "O 144 (In2Ga) 3.45 4.06 4.58 4.18 4.85 0.37", "O 170 (In2Ga2) 3.59 3.40 3.86 3.71 3.93 0.71", "O 120 (In2Ga2) 3.66 -2.07 -1.97 -1.88 -2.08 0.84", "Ga 51 (5 O) 3.67 13.1 -13.8 -13.8 -14.5 0.56", "Ga 64 (5 O, was 4 O) 3.68 19.8 -23.2 -23.4 -24.0 0.97", "O 109 (In2Ga) 3.71 5.37 5.12 4.73 5.38 0.42", "O 91 (In3) 3.78 -2.99 -3.26 -3.02 -3.44 0.88", "In 41 (6 O) 3.92 92 118 116 124 0.28", "Ga 68 (4 O) 3.96 15.3 -11.5 -11.4 -12.0 0.98", "In 43 (6 O) 3.98 -62 -79 -79 -84 0.89"]}, "run_times": ["r²SCAN ground state, with core levels and field gradients, in VASP, 2 runs (180 atoms): 442 to 1,201 s each on 16 vCPUs (AMD EPYC).", "LAK ground state, with core levels and field gradients, in VASP (180 atoms): 1,114 s on 16 vCPUs (Intel Xeon).", "HSE06 ground state, with core levels and field gradients, in VASP (180 atoms): 3,829 s on 16 vCPUs (AMD EPYC)."]}